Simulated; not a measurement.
{"formula": "Cr3Fe", "space_group": "Cmmm", "property": "magnetic moments under pressure", "method": {"name": "r²SCAN, from cells of slightly less and more volume with the shape and atoms relaxed, at 0 K", "program": "dft", "known_error": "In our tests of r²SCAN on three strongly magnetic metals, the net moment's fall with pressure was within 12% of the measured one in two of them, but three times too small in YFe₂, and in 29 crystals whose d ln m/d ln V was 1 or more, another meta-GGA found no magnetic order in half, and typically differed by a factor of two in the rest."}, "notes": ["r²SCAN can give V, Cr or Mn moments that are too large, or that the real metal lacks, and may then make it far too soft. In one test, on ten metals in which a third or more of the atoms were of those elements and had at least 1 μB, three bulk moduli were 24 to 43% below the measured ones, and the rest within 18%.", "The remaining notes are on the crystal's structure and ground state.", "r²SCAN puts the magnetic metals Cr, Fe and Co too low in energy beside many of their compounds, so one that has been made can seem unstable, most of all where that element is among its competing phases.", "r²SCAN can give a metal moments that are too large, or that the real one lacks, and can choose the wrong order.", "r²SCAN's large moments on Cr made several metals' volumes over 5% too large in our tests."], "caution": "Some of these results are doubtful; see the notes after them.", "structure": {"cell": {"a": 2.929, "b": 4.229, "c": 8.348}, "sites": [["Cr", "2a", 0, 0, 0], ["Cr", "4l", 0, 0.5, 0.2523], ["Fe", "2d", 0, 0, 0.5]], "relaxed_in": "r²SCAN", "starting_structure": "a calculated one from the Alexandria database"}, "values": {"log_moment_slope_with_log_volume": 1.69, "hydrostatic_bulk_modulus_GPa": 85.2}, "ground_state": {"method": "r²SCAN", "program": "dft", "energy_above_hull_meV_per_atom": 175, "magnetic_order": "antiferromagnetic"}, "notes_on_the_results": {"notes": ["With 2% less and more volume (steps of 0.02 in ln V), and the shape and atoms relaxed, in the same magnetic order, the pressure changes by +1.71 and −1.70 GPa, which is a bulk modulus of 85.2 GPa. Each 1% of volume changes a by 0.21%, b by 0.41% and c by 0.38%.", "The integral of the spin density's size, which is 2.80 μB per atom, changes by −3.54% when squeezed and by +3.23% when stretched, so d ln m/d ln V is 1.69.", "In this method a strain lowers the structure's energy, so it is mechanically unstable, and these results are for it with its symmetry kept."]}, "run_times": {"this_property": ["r²SCAN relaxation in a fixed cell, 8 runs (8 atoms, 840 k-points, spin-polarised): from 7 s (1 step) to 16 s (2 steps) on 16 vCPUs, summing to 1.7 min."]}}